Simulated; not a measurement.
{"formula": "RbSb4F13", "space_group": "I4/m", "property": "orbital make-up of the electronic states", "method": {"name": "r²SCAN+rVV10, with Löwdin's projections of the states", "program": "our DFT code", "known_error": "In our tests on 61 crystals, our DFT code and VASP agreed within 0.05 eV on a centre and 1 point on a share nine times in ten, but another choice of orbitals often changes a share by 10 to 60% of itself, and typically moves a centre by 0.1 eV, or by 0.3 for an early metal's d and 0.7 for a metal's p."}, "notes": ["Our DFT code projects the states on free atoms' orbitals, made orthogonal by Löwdin's method, and our own script averages over energy, so counts and shares are approximate.", "A shell's centre is the mean energy of the middle 80% of its filled states, over all its element's atoms, and its marks are the means around their 10% and 90% points. Its count includes its share of the bonds, so a formally empty shell has one too.", "What a shell has below the lowest energy that is counted, as in the 2s bands of N, O and F, is left out, so its count can be short.", "Energies are from the valence-band top, and states are counted down to −12 eV, or −17 for Rb 4p and Sb 5s. A shell may have gaps between its marks, so its centre is a mean and needn't be a level. Weight in a distant band can pull a mark far out, and the centre too.", "The shares of the highest filled and the lowest empty state are means over any states that are degenerate with them. Those within 0.3 eV can differ, since a flatter band nearby can outweigh that state.", "The rest of the states lies in shells that aren't named, such as most elements' outer s, or in no orbital, as between the atoms. Most metals' empty p shells aren't projected on, so their neighbours' counts and shares take in part of that weight.", "These states are calculated without spin–orbit coupling, which would split Rb 4p and Sb 5p.", "The remaining notes are on the crystal's structure and ground state.", "The gap of a halide in r²SCAN+rVV10 is typically 25 to 35% too narrow, by our tests."], "caution": "The crystal's structure or ground state is in some doubt; see the notes after the results.", "values": {"filled_shells": {"Rb 4p": {"electrons_per_atom": 6.0, "centre_eV": -6.95, "lower_mark_eV": -7.2, "upper_mark_eV": -5.8}, "Sb 5s": {"electrons_per_atom": 1.7, "centre_eV": -4.62, "lower_mark_eV": -7.7, "upper_mark_eV": -0.1}, "Sb 5p": {"electrons_per_atom": 1.2, "centre_eV": -3.13, "lower_mark_eV": -4.4, "upper_mark_eV": -0.2}, "F 2p": {"electrons_per_atom": 5.6, "centre_eV": -2.75, "lower_mark_eV": -4.9, "upper_mark_eV": -1.1}}, "shares_within_0.3_eV_of_the_valence_band_top_percent": {"F 2p": 52, "Sb 5s": 32, "Sb 5p": 15, "the rest": 1}, "shares_within_0.3_eV_of_the_conduction_band_bottom_percent": {"Sb 5p": 74, "F 2p": 13, "the rest": 12}, "shares_of_the_highest_filled_state_percent": {"F 2p": 50, "Sb 5s": 34, "Sb 5p": 15, "the rest": 1}, "shares_of_the_lowest_empty_state_percent": {"Sb 5p": 72, "F 2p": 15, "the rest": 13}}, "structure": {"cell": {"a": 9.95, "c": 5.753}, "sites": [["Rb", "2a", 0, 0, 0], ["Sb", "8h", 0.2233, 0.4976, 0], ["F", "2b", 0, 0, 0.5], ["F", "8h", 0.0654, 0.6178, 0], ["F", "16i", 0.1151, 0.2087, 0.2596]], "relaxed_in": "r²SCAN+rVV10", "starting_structure": "a calculated one from the Materials Cloud three-dimensional crystals database, as copied in the data set Massive Atomic Diversity"}, "ground_state": {"method": "r²SCAN+rVV10", "program": "our DFT code", "energy_above_hull_meV_per_atom": 71, "magnetic_order": "none"}, "notes_on_the_results": {"notes": ["The highest energy at which Rb 4p holds most of the states is −6.78 eV, and the next band begins 2.10 eV above that.", "The remaining notes are on the crystal's structure and ground state.", "The crystal lies 71 meV per atom above another structure of this formula, one built by analogy with a form of KSb₄F₁₃, in space group I-4."]}, "run_times": {"this_property": ["Our DFT code, r²SCAN+rVV10 single point with density of states (18 atoms, 5×5×5 k-mesh, 11×11×11 k-mesh for the density of states): 37 s on 16 vCPUs (AMD EPYC)."]}}